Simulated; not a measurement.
{"formula": "Ag3In", "space_group": "Pm-3m", "property": "optical response and colour of a metal", "method": {"name": "r²SCAN", "program": "dft", "known_error": "In our tests on 21 metals, its reflectance near 633 nm missed the measured one by 4 percentage points in the median, but by 19 to 28 in copper, TiN and AuAl₂, and in an earlier test by 38 in VN."}, "notes": ["The spectrum is that of independent particles, without local fields or spin–orbit coupling. The free electrons' damping isn't calculated, but taken as 0.1 eV. The transitions between bands are smeared by 0.1 eV, and their lifetimes, which would smooth peaks and dips, are left out.", "A reflectance is a flat surface's at normal incidence, and the colour is that of its mirror reflection in daylight. They and ε are means over polarisations. The film is free-standing and has that mean ε, and the sunlight is AM1.5G. The sphere is far smaller than the wavelength, and a value for a range is a mean over photon energy.", "r²SCAN puts the filled d bands of Ag too high, so any transitions from them begin too low, in a true metal by some tenths of an eV.", "The lowest plasmon is taken as the first energy at which ε₁ rises through zero with an ε₂ under 2, or under 5 if that zero is sharp.", "The remaining notes are on the crystal's structure and ground state.", "A real form can lie above another if it is made at high pressure or temperature. DFT can also misrank two forms, as r²SCAN puts rutile above anatase, and hcp Co above bcc."], "caution": "The crystal's structure or ground state is in some doubt; see the notes after the results.", "values": {"unscreened_plasma_energy_of_free_electrons_eV": 8.58, "lowest_plasmon_eV": null, "interband_onset_eV": null, "reflectance_percent": {"450 nm": 68, "550 nm": 85, "633 nm": 86, "650 nm": 87}, "permittivity_at_633_nm": {"ε1": -21, "ε2": 8.2}, "interband_ε2": {"0.5 eV": 17, "0.75 eV": 26, "1 eV": 20, "1.25 eV": 17, "1.5 eV": 18, "2 eV": 6.9, "3 eV": 5.5, "5 eV": 3.8}, "plasmonic_quality_−ε1/ε2_at_633_nm": 2.5, "colour_CIELAB": {"L*": 94, "a*": -3, "b*": 11, "C*": 11}, "sunlight_absorbed_by_an_opaque_piece_percent": 16, "daylight_through_a_10_nm_film_percent": 37, "absorption_of_a_small_sphere_in_water_um2_per_um3": {"400 to 700 nm": 20, "700 to 1350 nm": 1.7}, "mean_interband_ε2_from_800_to_2500_nm": 19}, "structure": {"cell": {"a": 4.186}, "sites": [["Ag", "3c", 0, 0.5, 0.5], ["In", "1a", 0, 0, 0]], "relaxed_in": "r²SCAN", "starting_structure": "a measured one from the Crystallography Open Database"}, "ground_state": {"method": "r²SCAN", "program": "dft", "energy_above_hull_meV_per_atom": 13, "magnetic_order": "none"}, "notes_on_the_results": {"notes": ["The mean ε₁ first rises through zero at 7.84 eV, but with an ε₂ of 2.2 that is too damped to count as a plasmon. With such a loss a zero counts only if its width is under a fifth of its energy, and this one's is more than that energy. The mean ε has no plasmon up to 21 eV.", "Up to 8 eV, the mean ε₂ of the transitions between bands has local peaks of 30 at 0.8 eV and 5.7 at 2.9 eV. It is already over 1 at 0.3 eV, the lowest energy that is looked at, so no onset is given.", "Between 0.5 and 5 eV, a small sphere of it in water absorbs with its most prominent peak at 4.52 eV, where its cross-section for each volume is 124 μm² per μm³ and ε is −2.2 + 3.4i. The sphere's plasmon needs ε₁ near −3.5 and a small ε₂.", "The remaining notes are on the crystal's structure and ground state.", "The crystal lies 13 meV per atom above another structure of this formula, one built by analogy with a form of Au₃In, in space group Pmmn."]}, "run_times": {"this_property": ["r²SCAN single point with independent-particle optics (4 atoms, 864 k-points, 23 empty bands): 75 s on 4 vCPUs (AMD EPYC)."]}}